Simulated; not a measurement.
{"formula": "CdPtGeO5", "space_group": "C2/c", "property": "point defect", "of": {"defect": "Sb on Ge's site"}, "method": {"name": "r²SCAN supercell at one k-point, searched from several starting structures in PBEsol, relaxed in VASP, given its energies by single points in our DFT code, corrected for its size, and set against HSE06's band edges", "program": "VASP 6.6.1 for the supercells' structures, with our DFT code for their energies, our DFT code for the band edges and the permittivity, and pydefect 0.10.1 for the correction", "known_error": "Twenty donors' levels were 0.15 eV from measured ones on average, but the seven deeper than 0.1 eV were 0.4 off and the worst 1.4; formation energies were 0.5 eV off for Schottky and Frenkel pairs, nearly all in halides, and a like calculation of neutral oxygen vacancies was 0.8 eV off. All those tests but the oxygen vacancies' had VASP's energies for the supercells, and not our DFT code's. The cells weren't relaxed again in our DFT code, which would usually change the energies only slightly."}, "notes": ["Charges from +1 to −1 were calculated, in a supercell of 80 atoms whose images lie 10.1 Å apart. There, at one mean-value k-point, away from Γ, VASP relaxed twelve defect structures with PBEsol, and then, with r²SCAN, the best at each charge that the defect held. A relaxation stops, often at its first step in the second functional, once it is predicted to gain under 4 meV more in the first or 8 meV in the second, and that gain is counted. One that runs out of steps may have up to 50 meV left. The size correction (after Kumagai and Oba) uses a static permittivity of 9.5 to 16.1 by axis.", "Only the nearest neighbours are listed, so longer bonds may be left out.", "The remaining notes are on the crystal's structure and ground state.", "The gap of an oxide of Zn, Cd, In or tetravalent Sn in r²SCAN is often half the real one."], "caution": "Some of these results are doubtful; see the notes after them.", "structure": {"cell": {"a": 6.69, "b": 8.858, "c": 7.206, "beta": 114.86}, "sites": [["Cd", "4e", 0, 0.3355, 0.25], ["Pt", "4a", 0, 0, 0], ["Ge", "4e", 0, 0.6848, 0.25], ["O", "4e", 0, 0.0933, 0.25], ["O", "8f", 0.1149, 0.2054, 0.6159], ["O", "8f", 0.1835, 0.4458, 0.9252]], "relaxed_in": "r²SCAN", "starting_structure": "a calculated one from the Alexandria database"}, "values": {"host_band_gap_eV": 2.36, "stable_charges": [1], "further_charges_may_be_stable": true, "transition_levels": [], "formation_energy_with_fermi_level_at_valence_band_top_eV": {"+1": 1.26}, "formation_energy_with_fermi_level_in_mid_gap_eV": 2.44, "growth_for_these_energies": {"chemical_potentials_from_elements_at_0_K_eV": {"Sb": -4.76, "Ge": -4.68}, "in_equilibrium_with": ["the phases into which the crystal would decompose, in its place", "solid GeO₂ from the Materials Project", "solid Cd₂Ge₃O₈ from Alexandria", "solid Cd₂Pt₃O₈ (structure by analogy)", "solid CdPt₃O₆ from the Materials Project", "solid Cd₂Sb₂O₇ from the Materials Project"]}}, "ground_state": {"method": "r²SCAN", "program": "our DFT code", "energy_above_hull_meV_per_atom": 38, "magnetic_order": "none"}, "notes_on_the_results": {"notes": ["Aligned by the mean electrostatic potential, HSE06's valence-band top lies 0.92 eV below r²SCAN's, and its conduction-band bottom 0.48 eV above r²SCAN's, whose gap is 0.97 eV with the supercell's settings. These values leave out spin–orbit coupling, which widens the ground state's gap by 0.07 eV. Unless it is said below, a deep level stays put while those edges move, so its depth changes by that edge's shift.", "The formation energies and levels are from single points in our DFT code with r²SCAN, at the same k-point, on the structures that VASP relaxed: the perfect cell's and the defect's at charges of +1, 0 and −1. The elements' energies are our DFT code's too, as the chemical potentials are. The structures, the spins, the orbitals that decide which states count and the trapped electron's binding are VASP's. So are r²SCAN's own gap and band edges above.", "At a charge of +1, it has 5 O at 1.90 to 2.25 Å, where Ge had 4 O at 1.77 Å, and lies 0.3 Å off the site, and 2 O atoms have moved 0.7 to 0.8 Å off their sites. At a charge of −1, it has 4 O at 2.01 to 2.07 Å, where Ge had 4 O at 1.77 Å, and lies 0.5 Å off the site.", "By these energies the crystal can't form from O₂ at 1000 K and 1 bar (−1.10 eV for O), so, of the growths that its competing phases allow, the one that needs the least of that gas is taken, whether or not it is the best. These energies put the crystal 38 meV per atom above its competing phases of other formulas, so it is taken as level with them, which narrows the chemical potentials' range or fixes them.", "Not every starting structure settled in the search for a distortion that traps an electron at a charge of +1, so a lower state at a charge of 0 may have been missed.", "These further numbers aren't settled. A state at a charge of 0 isn't counted, since a carrier might trap itself more deeply. If it is counted, then by r²SCAN's own states, at +1, 0 and −1, the metastable (+1/0) lies 0.67 eV below the conduction-band bottom. At a charge of 0 the search for a trapped electron found one that is bound by 0.86 eV, but its level reached the gap's other edge, where this method can't follow it. The distortion that traps the electron costs 0.71 eV, so that its light would peak at 0.80 eV.", "At a charge of −1, but for the move of the conduction-band bottom to HSE06's, electrons are bound hardly more deeply than in the perfect crystal, if at all, and may lie on the host. So that charge isn't counted. Whether a charge more negative than +1 is stable isn't known, since that turns on an energy that this method can't give.", "These numbers aren't settled, and are only for information. With the Fermi level at the valence-band top, the formation energy came out at 4.51 eV at a charge of −1. Counted from the valence-band top, the runs put the level (+1/−1) at 1.62 eV."]}, "run_times": {"this_property": ["Our DFT code, r²SCAN single point (16 atoms, 48 k-points): 11 s on 4 vCPUs (Intel Xeon).", "Our DFT code, HSE06 single point with band energies (16 atoms, 84 k-points, bands at 4 k-points): 83 s on 16 vCPUs (AMD EPYC).", "Our DFT code, r²SCAN single point with band energies (16 atoms, 120 k-points, bands at 4 k-points): 18 s on 4 vCPUs (Intel Xeon).", "Our DFT code, r²SCAN DFPT Γ-point phonons, permittivity and Born charges with their ground state (16 atoms, 144 k-points, further k-points of its own for the field's response): 2.0 min on 16 vCPUs (AMD EPYC).", "pydefect, finite-size charge corrections, 18 runs: 2 to 3 s each on 4 vCPUs, summing to 39 s.", "Our DFT code, r²SCAN single point, 4 runs (80 atoms, 1 k-point): from 51 s to 2.6 min (spin-polarised) on 4 vCPUs (Intel Xeon), summing to 5.7 min.", "Its runs, timed or not, include those on the perfect crystal, and any on an element, but not those behind its hull of competing phases."]}}